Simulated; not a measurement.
{"formula": "CsMgPuSe3", "space_group": "Cmcm", "property": "Bader charges", "method": {"name": "r²SCAN+rVV10, with Bader's analysis of the density", "program": "our DFT code", "known_error": "In our tests on over 100 crystals, our DFT code's and VASP's mean charges of an element differed by 0.01 e in the median, and by about 0.3 e at most, in perchlorates, where our DFT code's match a calculation with all the electrons."}, "notes": ["Sites are numbered by element in the order of the structure's list, and are given only where an element's atoms differ by 0.05 e or more.", "A Bader charge is not an oxidation state: in a salt it's usually smaller, and in an alloy it also counts how the atoms share the space.", "Our own script averages the atoms' charges, and gives any maximum of the density on a bond between two like atoms of a non-metal or metalloid to those atoms.", "The values leave out spin–orbit coupling.", "The remaining notes are on the crystal's structure and ground state.", "A partly filled 5f shell has several states in r²SCAN, and a calculation can end in one that is up to 0.1 eV per atom above the lowest, with another gap and another ranking of the magnetic orders.", "r²SCAN puts the filled 5f levels of plutonium too high and the empty ones too low, so the real gap may be much wider than r²SCAN's.", "With spin–orbit coupling a gap in r²SCAN+rVV10 is usually too narrow, so it needn't be nearer the real one than the gap without.", "r²SCAN+rVV10 can choose the wrong magnetic order, or give one to a crystal that really has none."], "caution": "The crystal's structure or ground state is in some doubt; see the notes after the results.", "structure": {"cell": {"a": 4.359, "b": 15.621, "c": 11.316}, "sites": [["Cs", "4c", 0, 0.2593, 0.25], ["Mg", "4c", 0, 0.5377, 0.25], ["Pu", "4a", 0, 0, 0], ["Se", "4c", 0, 0.9456, 0.25], ["Se", "8f", 0, 0.3806, 0.5566]], "relaxed_in": "r²SCAN+rVV10", "starting_structure": "a calculated one from the Alexandria database"}, "values": {"mean_charges_e": {"Cs": 0.81, "Mg": 1.63, "Pu": 1.73, "Se": -1.39}, "charges_of_unlike_sites_e": {"Se1": -1.45, "Se2": -1.36}, "mean_basin_volumes_Å3": {"Cs": 39.3, "Mg": 6.5, "Pu": 21.7, "Se": 41.7}}, "ground_state": {"method": "r²SCAN+rVV10", "program": "our DFT code", "energy_above_hull_meV_per_atom": 13, "magnetic_order": "antiferromagnetic"}, "notes_on_the_results": {"notes": ["The remaining notes are on the crystal's structure and ground state.", "The ground state's moments on plutonium are the spins alone, without the orbital moments that spin–orbit coupling brings. The real moments on plutonium, and their order, may be quite different, or they may vanish.", "The ground state's band edges weren't searched for again with spin–orbit coupling, so its gap with that may be too wide."]}, "run_times": {"this_property": ["Our DFT code, r²SCAN+rVV10 single point with Bader charges (24 atoms, 72 k-points, spin-polarised): 5.4 min on 16 vCPUs (Intel Xeon)."]}}